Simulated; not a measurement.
{"step": "H2O* + Cl* → HCl* + OH*", "face": "NiSi₂(111)", "about": "Part of a network of reactions for the thermal atomic layer deposition of NiSi2 on itself. The slab was cut from the crystal at rev-vdW-DF2's lattice (a = 5.437 Å), and is 10.9 Å thick, with its lowest 50% of atoms held and Si outermost. In rev-vdW-DF2 it had the lowest surface energy of 18 endings of 9 low-index faces that aren't polar, each in its smallest cell, at chemical potentials midway between those of the film's equilibria with its two neighbouring solids. In rev-vdW-DF2's tests of this slab with Cl, CO and an adatom, a finer k-mesh than the energies' moved an energy of adsorption by up to 0.02 eV (2.5%), a wider cell (where the site was the same) by 0.009 eV (1.1%), and more held layers by 0.01 eV (1.2%), where the percentages are of those energies' mean size.", "method": "Plane-wave PAW DFT in our DFT code. rev-vdW-DF2 made the structures and vibrations, from starts that learned potentials proposed, and r²SCAN+rVV10, optB88-vdW and RPBE are single points on those structures. optB88-vdW is close kin to rev-vdW-DF2, so their agreement shows little, and RPBE has no dispersion, so it binds large fragments too weakly. A star marks what is adsorbed. Each fragment is alone in its cell on a clean face, where a film that grows is crowded and rough. Energies are electronic, with no zero-point energy unless they say so. The slab is Ni36Si72, with its lowest 54 atoms held, in a cell of 1.15 nm² by 27.5 Å, with a dipole correction. Its k-mesh is 2×2 shifted for structures and 3×3 shifted for energies, which are extrapolated from a Gaussian smearing of 0.2 eV. Each energy had a search for lower electronic states. rev-vdW-DF2's also tested for a magnet, and the other methods have spin only where it found one. Wavenumbers are with the slab held still, so by the reduced mass the stretch of a bond to one of its atoms is too low, by up to about half where that atom is much the lighter. Reactants and products are each at their lowest found, and apart, from runs that aren't among those timed here. Atoms count as bonded within 1.22 times the sum of their covalent radii plus 0.1 Å, and hollows of different stacking aren't told apart.", "search": "The learned potential PET-MAD began 18 scans and 40 guesses with the bonds half made, and refined the lowest, which it also tried at 24 other places. Another learned potential climbed from 32 copies of the lowest tops. DFT tried 2 of the lowest paths, and a lower one may exist. Moves between sites and conformers are taken to be faster than the step. One calculator jumped between all these structures, which is the likely cause of any warning on its trajectory's energy.", "known_errors": ["Against 15 barriers of small molecules on Ru, Rh, Ir and NiAl, derived from measurements (three are those of functionals that match molecular beams, one of them RPBE), the mean absolute error was 0.41 eV (46% of the mean size) in rev-vdW-DF2, 0.50 (55%) in r²SCAN+rVV10, 0.35 (39%) in optB88-vdW and 0.16 (18%) in RPBE. On average rev-vdW-DF2 put the 7 from the gas 0.56 eV (77%) too low, the 5 splittings on the surface 0.29 eV (31%) too low and the 3 recombinations 0.28 eV (22%) too high. In rev-vdW-DF2, 29 differences between them of over 0.2 eV (0.87 on average) were 58% off, and 86% had the right sign. So rev-vdW-DF2 missed our pass mark (0.2 eV and 25%, with differences under 50% off and 85% right in sign). RPBE met it. Trends between faces are barely tested. No measured case had a halogen, a precursor or a large ligand, or was on Mo or a silicide.", "A random 162 steps were searched again on PET-MAD alone, about three times as hard and from another seed. In rev-vdW-DF2 its top was over 0.1 eV lower (about 14% of a typical barrier) in 24, and that much higher in 11. Only 10 of the lower ones were converged saddles that lead to the products, and those were at most 0.5 eV lower.", "As a test of the program alone, VASP made r²SCAN+rVV10 single points on the same structures for 1099 steps of smaller fragments without spin. Its barriers differed from our DFT code's by a mean 0.004 eV (0.6% of their mean size), and by at most 0.03."], "outcome": "The top is a saddle that was converged on DFT's forces, with a negative curvature along its mode. DFT relaxations from its two sides gave the structures before and after it. Those could stop at 0.05 eV/Å, so either may be a shelf and no true minimum.", "top_above_the_reactants_eV": {"rev-vdW-DF2": 0.15, "r²SCAN+rVV10": 0.22, "optB88-vdW": 0.14, "RPBE": 0.22, "range": "0.08 eV, 44% of their mean size (0.08 eV without RPBE)"}, "reaction_energy_eV": {"rev-vdW-DF2": 0.23, "r²SCAN+rVV10": 0.27, "optB88-vdW": 0.18, "RPBE": 0.11, "range": "0.16 eV, 81% of their mean size (0.09 eV without RPBE)", "signs": "agree"}, "rates": {"about": "By transition-state theory, at kT/h over the highest in free energy of the top and the two sides, with no tunnelling, diffusion or count of equivalent paths. Where two fragments meet, a constant is per site, and is to be multiplied by both coverages. The adsorbate's atoms vibrate harmonically on a rigid slab, with imaginary modes and those under 50 cm⁻¹ raised to that, which understates the entropy of what is loosely bound.", "°C": [200, 300, 400], "forward": {"rev-vdW-DF2_zero_point_change_to_the_top_eV": -0.12, "rev-vdW-DF2_prefactor_over_the_top_at_300_°C_per_s": "4.4e+11", "log10_rate_constant_per_s": {"rev-vdW-DF2": [11.4, 11.4, 11.4], "r²SCAN+rVV10": [10.6, 10.8, 10.9], "optB88-vdW": [11.5, 11.5, 11.5], "RPBE": [10.6, 10.8, 10.9], "range": [0.9, 0.7, 0.6], "range_without_RPBE": [0.9, 0.7, 0.6]}}, "backward": {"rev-vdW-DF2_zero_point_change_to_the_top_eV": 0.0, "rev-vdW-DF2_prefactor_over_the_top_at_300_°C_per_s": "7.0e+10", "log10_rate_constant_per_s": {"rev-vdW-DF2": [11.7, 11.5, 11.3], "r²SCAN+rVV10": [11.5, 11.3, 11.1], "optB88-vdW": [11.4, 11.2, 11.1], "RPBE": [9.7, 9.9, 9.9], "range": [2.0, 1.6, 1.4], "range_without_RPBE": [0.3, 0.3, 0.2]}}}, "in_rev-vdW-DF2": {"apart": {"H2O*": "O to 1 Si", "Cl*": "Cl to 1 Si", "HCl*": "no bond to the slab", "OH*": "O to 1 Si"}, "along_the_path": {"before": {"eV_against_the_top_on_the_structures_mesh": -0.35, "parting_O1–H2_Å": 1.0, "forming_H2–Cl4_Å": 2.17, "bonded": "O to 1 Si; Cl to 1 Si"}, "top": {"eV_against_the_top_on_the_structures_mesh": 0.0, "parting_O1–H2_Å": 1.36, "forming_H2–Cl4_Å": 1.46, "bonded": "O to 1 Si; Cl to 1 Si"}, "after": {"eV_against_the_top_on_the_structures_mesh": -0.06, "parting_O1–H2_Å": 1.77, "forming_H2–Cl4_Å": 1.32, "bonded": "O to 1 Si"}}, "at_the_top": {"bonds_to_the_slab_Å": {"O1–Si(s)": [1.75], "Cl4–Si(s)": [2.69]}, "own_bonds_Å": {"O1–H3": 0.98, "H2–Cl4": 1.46}, "bader_charge_e": -0.77, "bader_charges_e": {"O1": -1.32, "H2": 0.48, "H3": 0.58, "Cl4": -0.5}, "work_function_eV": {"clean": 4.74, "with_it": 4.65}, "largest_move_of_a_slab_atom_Å": 0.08, "wavenumbers_cm-1": "242i 43 97 108 213 336 413 790 890 1000 1178 3603", "structure_Å": "O1 0.00 0.00 1.75; H2 0.59 1.15 2.18; H3 -0.83 -0.15 2.24; Cl4 1.23 2.40 2.59; Si(s) -0.12 -0.23 0.02; Si(s) 1.75 3.03 0.02"}}, "notes": ["In rev-vdW-DF2, r²SCAN+rVV10, optB88-vdW the top lies below the reactants or the products, so the barrier is only the rise to the higher of those."], "notes_on_the_results": {"doubts": ["The minimum just before the top, with the reactants side by side, lies 0.20 eV below them apart, so the barrier from there is that much higher."]}, "run_times": ["a search for a fragment's poses with the learned potential PET-MAD (111 atoms): 427 s on 16 vCPUs (AMD EPYC).", "a search for a step's saddles with the learned potential PET-MAD (112 atoms): 3,277 s on 16 vCPUs (AMD EPYC).", "rev-vdW-DF2 search for a saddle and its ends in our DFT code, with the learned potential PET-MAD choosing the steps (112 atoms): 743 s on 16 vCPUs (AMD EPYC).", "rev-vdW-DF2 relaxation of a slab in our DFT code (108 atoms): 33 s on 16 vCPUs (AMD EPYC).", "rev-vdW-DF2 single point on a slab in our DFT code, with a search for lower electronic states, 3 runs (108 to 112 atoms): 26 to 398 s each on 16 vCPUs (AMD EPYC).", "r²SCAN+rVV10 single point on a slab in our DFT code, with a search for lower electronic states, 2 runs (108 to 112 atoms): 128 to 145 s each on 16 vCPUs (AMD EPYC).", "optB88-vdW single point on a slab in our DFT code, with a search for lower electronic states, 2 runs (108 to 112 atoms): 47 to 76 s each on 16 vCPUs (AMD EPYC).", "RPBE single point on a slab in our DFT code, with a search for lower electronic states, 2 runs (108 to 112 atoms): 45 to 83 s each on 16 vCPUs (AMD EPYC).", "searches for saddles and their ends with a learned potential, and not DFT (112 atoms): 18 s on one shared H100.", "rev-vdW-DF2 force constants of an adsorbate by finite differences in our DFT code (112 atoms): 541 s on 16 vCPUs (Intel Xeon)."]}